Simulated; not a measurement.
{"formula": "CaCe2RhPt2Pb3", "space_group": "Amm2", "property": "orbital make-up of the electronic states", "method": {"name": "r²SCAN, with Löwdin's projections of the states", "program": "our DFT code", "known_error": "In our tests on 61 crystals, our DFT code and VASP agreed within 0.05 eV on a centre and 1 point on a share nine times in ten, but another choice of orbitals often changes a share by 10 to 60% of itself, and typically moves a centre by 0.1 eV, or by 0.3 for an early metal's d and 0.7 for a metal's p."}, "notes": ["Our DFT code projects the states on free atoms' orbitals, made orthogonal by Löwdin's method, and our own script averages over energy, so counts and shares are approximate.", "A shell's centre is the mean energy of the middle 80% of its filled states, over all its element's atoms, and its marks are the means around their 10% and 90% points. Its count includes its share of the bonds, so a formally empty shell has one too.", "Energies are from the Fermi level, and states are counted down to −12 eV, or −17 for Ce 5d, Pb 6s and Pb 6p. A shell may have gaps between its marks, so its centre is a mean and needn't be a level. Weight in a distant band can pull a mark far out, and the centre too.", "Densities of states are of both spins, and are converged to about 5%, except beside narrow peaks and in dips. Those at the Fermi level are averaged over about 0.1 eV, so beside a steep edge they take in its tail.", "The rest of the states lies in shells that aren't named, such as most elements' outer s, or in no orbital, as between the atoms. Most metals' empty p shells aren't projected on, so their neighbours' counts and shares take in part of that weight.", "The empty d shell of Ca is projected on for the shares, and not for the counts.", "The d shells of Ca and Ce are wide enough to take in part of the neighbours' states, so their weight in the filled states and at the Fermi level can be too high.", "These states are calculated without spin–orbit coupling, which would split Ce 4f, Pb 6p and Pt 5d.", "The remaining notes are on the crystal's structure and ground state.", "r²SCAN leaves the 4f electron of trivalent Ce at the Fermi level, which can make an insulator a metal. A partly filled 4f shell has several states in r²SCAN, and a calculation can end in one that is up to 0.1 eV per atom above the lowest.", "r²SCAN can give a metal moments that are too large, or that the real one lacks, and can choose the wrong order."], "caution": "The crystal's structure or ground state is in some doubt; see the notes after the results.", "structure": {"cell": {"a": 3.965, "b": 13.637, "c": 7.832}, "sites": [["Ca", "2a", 0, 0, 0], ["Ce", "4d", 0, 0.2057, 0.3884], ["Rh", "2a", 0, 0, 0.5853], ["Pt", "4e", 0.5, 0.1733, 0.0993], ["Pb", "2b", 0.5, 0, 0.3278], ["Pb", "4e", 0.5, 0.1237, 0.7257]], "relaxed_in": "r²SCAN", "starting_structure": "a calculated one from the Open Quantum Materials Database"}, "values": {"filled_shells": {"Ce 5d": {"electrons_per_atom": 2.2, "centre_eV": -2.66, "lower_mark_eV": -6.5, "upper_mark_eV": -0.4}, "Ce 4f": {"electrons_per_atom": 1.2, "centre_eV": -0.33, "lower_mark_eV": -2.3, "upper_mark_eV": -0.1}, "Rh 4d": {"electrons_per_atom": 8.4, "centre_eV": -2.24, "lower_mark_eV": -3.6, "upper_mark_eV": -1.1}, "Pt 5d": {"electrons_per_atom": 9.0, "centre_eV": -3.29, "lower_mark_eV": -4.0, "upper_mark_eV": -2.3}, "Pb 6s": {"electrons_per_atom": 1.6, "centre_eV": -8.95, "lower_mark_eV": -10.1, "upper_mark_eV": -4.8}, "Pb 6p": {"electrons_per_atom": 2.7, "centre_eV": -2.59, "lower_mark_eV": -4.9, "upper_mark_eV": -0.5}}, "states_at_the_fermi_level_per_eV_per_atom": 0.83, "mean_states_per_eV_per_atom_in_ranges_from_the_fermi_level": {"−1.5 to 0 eV": 0.7, "−0.3 to 0 eV": 1.05, "0 to 0.3 eV": 0.48, "0 to 1.5 eV": 1.17}, "shares_at_the_fermi_level_percent": {"Ce 4f": 56, "Pb 6p": 15, "Ce 5d": 14, "Rh 4d": 4, "Ca 3d": 3, "Pt 5d": 3, "Pb 6s": 1, "the rest": 5}, "states_at_the_fermi_level_per_eV_per_atom_of_its_element": {"Ca 3d": 0.24, "Ce 5d": 0.51, "Ce 4f": 2.09, "Rh 4d": 0.27, "Pt 5d": 0.1, "Pb 6s": 0.014, "Pb 6p": 0.36}}, "ground_state": {"method": "r²SCAN", "program": "our DFT code", "energy_above_hull_meV_per_atom": 0, "magnetic_order": "antiferromagnetic", "kind_of_order_is_decided_in_this_method": false}, "notes_on_the_results": {"notes": ["Within 1.5 eV of the Fermi level the density of states, per eV and atom and averaged over about 0.1 eV, is highest (3.78) at the upper end of that range. Within 1.5 eV of the Fermi level it is lowest (0.41) at +0.25 eV.", "The remaining notes are on the crystal's structure and ground state.", "The magnetic order is undecided, since the lowest states are too close to rank with confidence."]}, "run_times": {"this_property": ["Our DFT code, r²SCAN single point with density of states, 2 runs (18 atoms, 135 k-points, 765-point k-mesh for the density of states, spin-polarised): 2.5 to 2.6 min each on 16 vCPUs (AMD EPYC).", "Of these, the runs added for the analysis of the shells (methods run: r²SCAN) used 42 vCPU-minutes.", "Of these, the runs added for the analysis of the Fermi level (methods run: r²SCAN) used 41 vCPU-minutes.", "A calculation may also rest on runs that weren't added for it."]}}